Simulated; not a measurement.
{"formula": "ZnAl2SeS3", "space_group": "P1", "property": "surface energy and band edges", "of": {"face": "(1 -1 0)", "terminations": ["ZnAlS2, with AlSeS at 1.91 Å beneath it as cut", "AlSeS, with ZnAlS2 at 1.91 Å beneath it as cut"]}, "method": {"name": "r²SCAN on a slab", "program": "dft"}, "notes": ["The cut breaks 2.5 Al–S (2.26 Å), 2.5 Al–Se (2.39 Å) and 2.5 Zn–S (2.35 Å) bonds per nm², for the two new faces together.", "The slab's two sides differ, so its energy and stress are their means, and any pair of numbers is in the order of the terminations.", "The slab is bare and stoichiometric. A learned potential (PET-OMat) chose its cut.", "The remaining notes are on the crystal's structure and ground state.", "The gap in r²SCAN is typically 20 to 30% too narrow, by our tests."], "caution": "Some of these results are doubtful; see the notes after them.", "structure": {"cell": {"a": 5.372, "b": 5.39, "c": 6.426, "alpha": 113.88, "beta": 114.01, "gamma": 90.69}, "sites": [["Zn", "1a", 0, 0, 0], ["Al", "1a", 0.5086, 0.491, 0.0001], ["Al", "1a", 0.7641, 0.2562, 0.5094], ["Se", "1a", 0.3849, 0.8654, 0.2738], ["S", "1a", 0.1333, 0.1308, 0.7469], ["S", "1a", 0.6261, 0.6108, 0.747], ["S", "1a", 0.875, 0.3784, 0.2555]], "relaxed_in": "r²SCAN", "starting_structure": "a calculated one from the Open Quantum Materials Database", "slab": {"atoms": 42, "thickness_A": 23.0, "surface_cell": {"a": 6.43, "b": 6.51, "gamma": 108.4}}}, "values": {"mean_surface_energy_J_per_m2": null, "ionisation_energy_eV": null, "electron_affinity_eV": null}, "ground_state": {"method": "r²SCAN", "program": "dft", "energy_above_hull_meV_per_atom": 8, "magnetic_order": "none"}, "notes_on_the_results": {"notes": ["As cut, the slab has an electric field inside, from a polar cut or from charge that passes between its sides, and it wasn't relaxed. Another termination of this face needn't have one. Such a field tilts a slab's levels, and makes its energy depend on its thickness. So its figures are unreliable, and none is given as a value."], "on_the_method": {"known_error": "None applies, since it gives no value."}}, "run_times": {"this_property": ["The learned potential PET-OMat, first guess at the structure, which DFT may not use (7 atoms): 7 s on 4 vCPUs (AMD EPYC).", "The learned potential PET-OMat, screening and relaxations of candidate slabs, 6 runs (at most 128 atoms): from 50 s (1 face) to 3.7 min (14 faces) on 16 vCPUs, summing to 8.5 min.", "r²SCAN single point, 25 runs: from 8 s (42 atoms, 6 k-points, cell with vacuum) to 4.2 min (56 atoms, 66 k-points, cell with vacuum) on 16 vCPUs, summing to 24 min.", "r²SCAN single point, 7 runs: from 14 s (7 atoms, 96 k-points) to 28 s (14 atoms, 56 k-points) on 4 vCPUs (Intel Xeon), summing to 2.4 min.", "r²SCAN relaxation in a fixed cell, 4 runs (6 k-points, cell with vacuum): from 37 s (42 atoms, 7 steps) to 2.1 min (84 atoms, 8 steps) on 16 vCPUs (Intel Xeon), summing to 4.8 min.", "r²SCAN single point with band energies, 2 runs (8 k-points, cell with vacuum): 69 s (84 atoms, bands at 17 k-points) and 1.7 min (56 atoms, bands at 22 k-points) on 16 vCPUs.", "r²SCAN single point with band energies, 2 runs (7 atoms, bands at 1 k-point): 8 s (45 k-points) and 11 s (4×4×4 k-mesh) on 4 vCPUs (Intel Xeon).", "HSE06 single point with band energies (7 atoms, 45 k-points, bands at 3 k-points): 14 s on 16 vCPUs (Intel Xeon).", "HSE06 single point, 2 runs (cell with vacuum): 56 s (56 atoms, 2 k-points) and 2.8 min (42 atoms, 6 k-points) on 16 vCPUs (Intel Xeon).", "Together these used 12 vCPU-hours.", "These runs were for 7 cuts of its faces together."]}}